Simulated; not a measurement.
{"formula": "ZrS2", "space_group": "R-3m", "property": "point defect", "of": {"defect": "interstitial H"}, "method": {"name": "HSE06 supercell at one k-point, with the atoms held where r²SCAN+rVV10 left them after a search in PBEsol, and corrected for its size", "program": "VASP 6.6.1, with our DFT code for the band gap and the permittivities, and pydefect 0.10.1 for the correction", "known_error": "Hydrogen's levels were 0.09 eV from measured ones on average in eight semiconductors."}, "notes": ["Charges from +1 to −1 were calculated, in a supercell of 48 atoms whose images lie 9.7 Å apart. There, at one mean-value k-point, away from Γ, VASP relaxed 13 defect structures with PBEsol, and then, with r²SCAN+rVV10, the best at each charge that the defect held. A relaxation stops, often at its first step in the second functional, once it is predicted to gain under 4 meV more in the first or 8 meV in the second, and that gain is counted. One that runs out of steps may have up to 50 meV left. The size correction (after Kumagai and Oba) uses a static permittivity of 6 to 43 by axis.", "Only its likeliest places were calculated, so a lower one may have been missed. Only the nearest neighbours are listed, so longer bonds may be left out.", "A shallow level's depth isn't the hybrid's own, since the model takes its mass and permittivity from the study in r²SCAN.", "The remaining notes are on the crystal's structure and ground state.", "The gap in r²SCAN+rVV10 is typically 20 to 30% too narrow, by our tests."], "caution": "Some of these results are doubtful; see the notes after them.", "values": {"host_band_gap_eV": 1.63, "stable_charges": [1, 0], "transition_levels": [{"charges": "+1/0", "above_valence_band_eV": 1.62, "below_conduction_band_eV": 0.02, "kind": "shallow donor"}]}, "structure": {"cell": {"a": 3.676, "c": 35.553}, "sites": [["Zr", "6c", 0, 0, 0.0824], ["S", "6c", 0, 0, 0.2104], ["S", "6c", 0, 0, 0.3752]], "relaxed_in": "r²SCAN+rVV10", "starting_structure": "a calculated one from the Alexandria database"}, "ground_state": {"method": "r²SCAN+rVV10", "program": "our DFT code", "energy_above_hull_meV_per_atom": 0, "magnetic_order": "none"}, "notes_on_the_results": {"notes": ["VASP then ran HSE06 on three of the defect's structures and on the perfect cell, with the atoms held. Those are the states that were stable in r²SCAN or might become so, and the hybrid hasn't tested any other charge. The valence-band top is the perfect cell's highest level, moved by r²SCAN's step from its k-point to the true top, and the gap of 1.6 eV is HSE06's by our DFT code.", "As the Fermi level rises through the gap, the defect's charge goes from +1 to 0. (+1/0) is shallow: no deeper state of its electron was found, and a hydrogen-like model with a calculated band mass of 0.6 free-electron masses binds it by roughly 0.017 eV. No negative state was found to be stable in the gap (though the crossing (+1/−1) lies only 0.09 eV inside the conduction band).", "Counting from the valence-band top, the study from r²SCAN+rVV10's energies, in the same gap, has (+1/0) shallow, about 0.017 eV from the conduction-band bottom by a hydrogen-like model.", "At a charge of +1, it has 1 S at 1.36 Å.", "In HSE06 some of the charge is in a band at a charge of 0, so that state is left out.", "These further numbers aren't settled. A state at a charge of 0 isn't counted, since some of the charge is in a band. If it is counted, then by HSE06's own states, at +1, 0 and −1, (+1/0) lies 0.07 eV inside the conduction band. The energy of so spread an electron depends on the cell. At its one k-point, the perfect crystal's lowest empty level lies 0.23 eV above the conduction-band bottom, and the electron gains up to 0.12 eV by exchange with itself."]}, "run_times": {"this_property": ["Our DFT code, r²SCAN single point, 2 runs (6 atoms): 6 s (100 k-points) and 7 s (338 k-points) on 4 vCPUs (AMD EPYC).", "Our DFT code, r²SCAN single point with band energies, 3 runs (6 atoms, 100 k-points): from 5 s (bands at 8 k-points) to 9 s (bands at 61 k-points) on 4 vCPUs (AMD EPYC), summing to 20 s.", "Our DFT code, HSE06 single point with band energies, 2 runs (6 atoms, 121 k-points): 61 s (bands at 1 k-point) and 64 s (bands at 2 k-points) on 16 vCPUs (Intel Xeon).", "Our DFT code, r²SCAN single point with band energies (6 atoms, 128 k-points, bands at 4 k-points): 9 s on 4 vCPUs (Intel Xeon).", "Our DFT code, r²SCAN DFPT Γ-point phonons, permittivity and Born charges with their ground state (6 atoms, 121 k-points, 392-point k-mesh for the density and further k-points of its own for the field's response): 33 s on 16 vCPUs (Intel Xeon).", "pydefect, finite-size charge corrections, 17 runs: 2 to 3 s each on 4 vCPUs (Intel Xeon), summing to 36 s.", "Its runs, timed or not, include those on the perfect crystal, and the semilocal search for the defect's structures."]}}